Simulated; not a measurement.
{"property": "core-level binding energies and their shifts (XPS)", "surface": "hydroxylated wurtzite ZnO(10-10), with 3.0 terminal OH, 3.0 bridging OH and 3.0 H₂O per nm²", "species": "The face's own top atoms, with nothing added.", "structure_from": "r²SCAN+rVV10 in our DFT code relaxed it.", "series": ["Core levels of wurtzite ZnO(10-10), changing how the surface is ended"], "slab": "The slab was cut from the bulk crystal, with 4 bilayers, of which the lowest 2 are held. Water was partly split on it, at places that were sought with the learned potential PET-MAD and ranked in r²SCAN+rVV10. Its back has the same ending, which is held too. Here its cell has 32 H, 80 O and 64 Zn in all, on 1.34 nm².", "definition": "A binding energy is the energy that takes one electron out of that atom's core shell, with the other electrons relaxed and the nuclei held, as in the main line of an X-ray photoelectron spectrum (XPS). It counts from the clean face's vacuum level, with the substrate's own lines held where they are on the clean face, as spectra are aligned in practice. A measured spectrum counts from the sample's Fermi level, and so lies several eV lower, so it's the distances between the lines here, the substrate's included, that compare with one. A shift is this line less the other, so that a positive one is a higher binding energy. Its initial-state part is the change in the depth of the shell's Kohn–Sham level without a hole, and its final-state part is the rest, which is negative where the hole is better screened. Satellites, multiplets and vibrations are left out.", "method": "Plane-wave PAW DFT in VASP 6.6.1, in r²SCAN, HSE06 and PBEsol, all on that one structure, with a cutoff of 450 eV, real-space projectors, Gaussian smearing of 0.05 eV, the Γ point, and the Coulomb kernel cut off across the vacuum. The PAW files are H, O and Zn. Each energy is the difference of two self-consistent total energies, with and without the hole (ΔSCF). The hole is spherical and has no spin, and the rest of the core is frozen. The runs have no spin. The electron leaves the slab. Our own classical correction turns the thin slab, with a hole in every cell, into a thick solid with one hole. It treats the hole as a charge in a layered dielectric (after Komsa and Pasquarello, Phys. Rev. Lett. 110, 095505, 2013), whose permittivity is the slab's own answer to a field in r²SCAN. With a hole the bands' fillings are held, with few or no empty bands, so VASP's warnings of too few bands and of their order are expected. The energy is minimised until a step gains under 3 meV, or for at most 16 steps (twice, if those still gain over 30), in PBEsol from the ground state's orbitals, and then in each other functional from the last one's. That aims at the state which grows out of the ground state, though where the hole pulls an empty level down, electrons can drift into it. Charges are Bader's, from critic2, and count the hole's own. They're only a rough guide to a shift, since a hole makes its atom's basin swell, and the border between two atoms of one element moves easily. A bond here is a distance within about 0.4 Å of the sum of two covalent radii.", "scale": "The calculation gives only differences, so each functional is made to match one measured line of each element, which no shift depends on: O 1s at 539.9 eV in H2O gas (as given by Ozaki et al., 2016); Zn 2p3/2 at 1021.8 eV from the Fermi level in zinc (as given by the X-Ray Data Booklet), with HSE06 made to match r²SCAN on ZnMe2 gas instead. ", "known_errors": "Our lab check was on OH, water and small molecules on oxides, half of them on TiO₂. r²SCAN missed 14 measured shifts between two lines of one element in one sample by 0.30 eV on average, or 11% of their mean size (HSE06 by 0.31 eV and PBEsol by 0.29 eV), and by 1.1 at most, and had the right sign in 14 of the 14 of 0.2 eV or more. It missed 4 distances between lines of unlike elements by 0.34 eV on average, or 0.16% (HSE06 by 0.26 eV and PBEsol by 0.53 eV), and by 0.5 at most. That met our own marks. The scale of Zn is set in a metallic crystal, and carries over to other materials less well. On such scales r²SCAN's binding energies of gases were off from measurements by -0.1 to +0.1 eV for Sn, -1.2 to -0.3 eV for Ti, -1.1 to -0.3 eV for Cr, +0.3 to +0.4 eV for Fe and +0.2 to +0.9 eV for Co (at most 0.3%), and no other element was tested. A distance between such a line and another element's has that error too, and shifts between like compounds should be surer. On the molecules by which we chose the PAW files, r²SCAN's shifts differed on average from those of all-electron PySCF, whose whole core relaxes, by 0.03 eV for O (2%; 8 molecules; 0.05 eV in the final-state part alone) and 0.14 eV for Zn (6%; 3 molecules; 0.29 eV in the final-state part alone). In tests on a few insulators and semiconductors, a line moved by 0.03 eV on average and 0.16 at most with the holes twice as far apart, at the same coverage (21 holes, in PBEsol); by 0.03 eV on average and 0.10 at most with a thicker slab (9 holes, in PBEsol); by 0.01 eV on average and 0.08 at most with a finer k-mesh (15 holes, in PBEsol); by 0.03 eV on average and 0.13 at most with a cutoff of 600 eV and exact projectors (9 holes, in r²SCAN). Between our thin slabs of one compound, the distance of the substrate's own lines from each other varies by up to about 0.4 eV (0.7 in SrTiO₃). A line also depends on its structure: bonds 0.02 Å shorter moved one molecule's Hf 4f by 0.22 eV.", "substrate": {"about": "Its own lines are of a hole on one atom near the clean slab's middle, which is only 6 Å under its outermost atoms, moved by their initial-state shifts to the mean of that element's atoms there.", "binding_energy_eV": {"Zn 2p3/2": {"r²SCAN": 1025.69, "HSE06": 1025.85, "PBEsol": 1025.55}, "O 1s": {"r²SCAN": 534.95, "HSE06": 534.95, "PBEsol": 535.05}}, "electronic_permittivity_in_the_slab's_middle_in_r²SCAN": 4.3}, "lines": [{"line": "O 1s", "atom": "O1", "which_is": "O bonded to H and Zn", "atoms_like_it_with_itself": 4, "bond_lengths_ang": {"H": [0.96], "Zn": [1.93]}, "hydrogen_bonds": ["accepted from O, 1.77 Å from the H", "accepted from O, 1.68 Å from the H"], "height_over_the_clean_face's_outermost_heavy_atom_ang": 0.0, "binding_energy_eV": {"r²SCAN": 536.17, "HSE06": 536.17, "PBEsol": 536.18}, "shifts": [{"from": "the substrate's own line", "eV": {"r²SCAN": 1.22, "HSE06": 1.22, "PBEsol": 1.14}, "initial-state_part_in_r²SCAN_eV": -0.2, "final-state_part_in_r²SCAN_eV": 1.42}], "in_r²SCAN": {"bader_charge_without_and_with_the_hole_e": [-1.3, -0.79], "correction_for_the_hole's_images_already_included_eV": 2.73}}, {"line": "Zn 2p3/2", "atom": "Zn2", "which_is": "Zn bonded to 4 O", "atoms_like_it_with_itself": 8, "bond_lengths_ang": {"O": [1.91, 1.98, 2.0, 2.02]}, "height_over_the_clean_face's_outermost_heavy_atom_ang": -1.6, "binding_energy_eV": {"r²SCAN": 1026.02, "HSE06": 1026.19, "PBEsol": 1025.88}, "shifts": [{"from": "the substrate's own line", "eV": {"r²SCAN": 0.33, "HSE06": 0.34, "PBEsol": 0.33}, "initial-state_part_in_r²SCAN_eV": 0.04, "final-state_part_in_r²SCAN_eV": 0.29}], "in_r²SCAN": {"bader_charge_without_and_with_the_hole_e": [1.28, 1.88], "range_of_the_like_atoms'_initial-state_shifts_from_this_one_eV": [0.0, 0.07], "correction_for_the_hole's_images_already_included_eV": 2.55}}, {"line": "O 1s", "atom": "O3", "which_is": "O bonded to 2 H and Zn", "atoms_like_it_with_itself": 4, "bond_lengths_ang": {"H": [1.0, 1.0], "Zn": [2.02]}, "hydrogen_bonds": ["donated to O, 1.68 Å from the H", "donated to O, 1.69 Å from the H"], "height_over_the_clean_face's_outermost_heavy_atom_ang": 0.0, "binding_energy_eV": {"r²SCAN": 537.3, "HSE06": 537.36, "PBEsol": 537.17}, "shifts": [{"from": "the substrate's own line", "eV": {"r²SCAN": 2.34, "HSE06": 2.41, "PBEsol": 2.12}, "initial-state_part_in_r²SCAN_eV": 0.64, "final-state_part_in_r²SCAN_eV": 1.7}], "in_r²SCAN": {"bader_charge_without_and_with_the_hole_e": [-1.35, -0.85], "correction_for_the_hole's_images_already_included_eV": 2.69}}, {"line": "O 1s", "atom": "O4", "which_is": "O bonded to H and 3 Zn", "atoms_like_it_with_itself": 4, "bond_lengths_ang": {"H": [0.99], "Zn": [2.01, 2.03, 2.04]}, "hydrogen_bonds": ["donated to O, 1.77 Å from the H"], "height_over_the_clean_face's_outermost_heavy_atom_ang": -1.6, "binding_energy_eV": {"r²SCAN": 536.6, "HSE06": 536.64, "PBEsol": 536.55}, "shifts": [{"from": "the substrate's own line", "eV": {"r²SCAN": 1.65, "HSE06": 1.68, "PBEsol": 1.51}, "initial-state_part_in_r²SCAN_eV": 0.81, "final-state_part_in_r²SCAN_eV": 0.84}], "in_r²SCAN": {"bader_charge_without_and_with_the_hole_e": [-1.3, -0.83], "correction_for_the_hole's_images_already_included_eV": 2.56}}, {"line": "O 1s", "atom": "O5", "which_is": "O bonded to 3 Zn", "atoms_like_it_with_itself": 4, "bond_lengths_ang": {"Zn": [1.91, 1.93, 1.93]}, "hydrogen_bonds": ["accepted from O, 1.68 Å from the H"], "height_over_the_clean_face's_outermost_heavy_atom_ang": -1.6, "binding_energy_eV": {"r²SCAN": 534.72, "HSE06": 534.7, "PBEsol": 534.84}, "shifts": [{"from": "the substrate's own line", "eV": {"r²SCAN": -0.24, "HSE06": -0.25, "PBEsol": -0.21}, "initial-state_part_in_r²SCAN_eV": -0.46, "final-state_part_in_r²SCAN_eV": 0.22}], "in_r²SCAN": {"bader_charge_without_and_with_the_hole_e": [-1.26, -0.79], "correction_for_the_hole's_images_already_included_eV": 2.54}}, {"line": "O 1s", "atom": "O6", "which_is": "O bonded to 4 Zn", "atoms_like_it_with_itself": 8, "bond_lengths_ang": {"Zn": [1.95, 1.97, 1.98, 1.99]}, "height_over_the_clean_face's_outermost_heavy_atom_ang": -2.6, "binding_energy_eV": {"r²SCAN": 534.95, "HSE06": 534.94, "PBEsol": 535.05}, "shifts": [{"from": "the substrate's own line", "eV": {"r²SCAN": -0.01, "HSE06": -0.01, "PBEsol": 0.0}, "initial-state_part_in_r²SCAN_eV": -0.16, "final-state_part_in_r²SCAN_eV": 0.15}], "in_r²SCAN": {"bader_charge_without_and_with_the_hole_e": [-1.28, -0.81], "range_of_the_like_atoms'_initial-state_shifts_from_this_one_eV": [0.0, 0.18], "correction_for_the_hole's_images_already_included_eV": 2.5}}, {"line": "Zn 2p3/2", "atom": "Zn7", "which_is": "Zn bonded to 4 O", "atoms_like_it_with_itself": 8, "bond_lengths_ang": {"O": [1.93, 1.95, 1.97, 2.04]}, "height_over_the_clean_face's_outermost_heavy_atom_ang": -2.6, "binding_energy_eV": {"r²SCAN": 1025.92, "HSE06": 1026.08, "PBEsol": 1025.79}, "shifts": [{"from": "the substrate's own line", "eV": {"r²SCAN": 0.24, "HSE06": 0.23, "PBEsol": 0.23}, "initial-state_part_in_r²SCAN_eV": 0.07, "final-state_part_in_r²SCAN_eV": 0.17}], "in_r²SCAN": {"bader_charge_without_and_with_the_hole_e": [1.27, 1.87], "correction_for_the_hole's_images_already_included_eV": 2.49}}], "agreement_of_the_functionals": {"shifts_whose_sign_they_agree_on": 6, "shifts_whose_sign_they_disagree_on": 0, "other_shifts_within_0.1_eV_of_zero_in_one_or_more": 1, "their_mean_span": "0.09 eV, or 10% of the shifts' mean size"}, "structure": {"about": "In Å, with z along the outward normal. The atoms with lines are numbered, and the slab's nearest atoms follow.", "cell_ang": [[12.903, 0.0, 0.0], [0.0, 10.392, 0.0], [0.0, 0.0, 25.0]], "atoms": ["O1 0.00 0.00 0.00", "Zn2 2.89 6.40 -1.62", "O3 2.66 5.21 0.00", "O4 -0.31 8.29 -1.63", "O5 2.90 3.12 -1.59", "O6 7.73 5.73 -2.60", "Zn7 1.37 3.77 -2.58", "H -0.57 0.16 0.75", "H -0.26 8.84 -0.81", "H 2.81 4.31 -0.42", "H 1.68 5.22 0.19", "H 1.67 0.03 0.19", "Zn 2.88 1.21 -1.62", "O 2.90 8.31 -1.59", "Zn 4.46 3.76 -2.54", "Zn -0.31 1.08 -1.56", "Zn 7.74 6.35 -4.45", "O 1.29 3.13 -4.42", "O 1.28 5.73 -2.60", "Zn 7.82 3.77 -2.57", "O 4.52 5.74 -2.53", "Zn 6.14 6.28 -1.56", "Zn 9.34 6.40 -1.62", "Zn -0.31 6.28 -1.56", "Zn -2.00 8.96 -2.54", "Zn 1.37 8.96 -2.57", "O -0.31 3.09 -1.63", "H -0.26 3.65 -0.81", "O 2.65 0.02 0.00", "O 0.00 5.19 0.00", "H 8.12 5.23 0.19"]}, "run_times": ["the ground state of a slab in VASP, in PBEsol and then r²SCAN and then HSE06, with its answer to a field (176 atoms): 5,074 s on 16 vCPUs (Intel Xeon).", "a core hole of a slab in VASP, in PBEsol and then r²SCAN and then HSE06, 9 runs (176 atoms): 2,216 to 4,728 s each on 16 vCPUs (AMD EPYC, Intel Xeon)."]}